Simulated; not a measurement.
{"material": "amorphous In₂O₃", "defect": "Pt in place of In", "method": "These results are calculated by density functional theory, in the hybrid HSE06 unless a key names another functional. The film is modelled by 6 periodic cells, with no surface, which were chosen from 8 for a low energy and a wide gap. First the learned potential PET-MAD-S 1.6 quenched them from the melt at about 60 K/ps, with springs to keep hot anions from pairing. r²SCAN then aged each by keeping whichever of over 100 local disturbances lowered it, and r²SCAN+rVV10 relaxed it to zero stress. Plain r²SCAN then relaxed its atoms once more. Each site is a random In atom of a cell. The film only relaxes about the defect, and isn't melted or annealed with it, so an impurity that was there during growth may be bonded otherwise. Our plane-wave PAW DFT code relaxed each charge at fixed volume and spin, first in r²SCAN (500 eV) from distorted starts and from the neighbouring charges' structures, and then in HSE06 (450 eV) from the best of those, at the k-point (¼, ¼, ¼), with Γ too for the band edges. Spin–orbit coupling and zero-point motion are left out. Charged cells have Kumagai and Oba's correction, and vertical levels that of Gake et al., both in our own code, with the film's dielectric constants from perturbation theory in r²SCAN, at Γ in one to three of its cells.", "known_error": "In our tests, mostly on vacancies, H and main-group guests in oxides and nitrides, a site's thermodynamic level in HSE06 moved by 0.05 eV in VASP at the same structures (root mean square), by 0.2 in a cell four times as large, and by 0.2 with 60% more starts, which moved a mean of six sites by 0.1. Most hardly moved, and a few by 1 eV or more. Those starts moved HSE06's vertical levels by 0.4 eV, and formation energies in both HSE06 and r²SCAN by 0.2, apart from two sites in Si₃N₄. Where we compared them, HSE06's gaps of such cells lay from about 1.5 eV under measured ones (SiO₂ and AlN) to about 1 over (Nb₂O₅), so whether a level near an edge is in a real film's gap isn't settled.", "check_against_measurements": "In HSE06, eleven vertical levels in amorphous oxides were 0.9 eV from measured absorption, photoemission and detrapping energies (root mean square), which misses our bar of 0.6, though an absorption also has the attraction that these leave out. The error in a change was 1.2 eV, against 2.1 for predicting none. HSE06's thermodynamic levels in two silicate glasses failed against redox potentials in melts: under 80% of pairs were in order, and changes were worse than predicting none. A melt compensates each charge and these cells don't, and the errors follow the defect's charge, by about 1 eV for each unit.", "definitions": "A level is the Fermi level at which two relaxed charges are equal in energy, whatever barrier lies between them. A vertical level keeps the atoms of its first charge, and has no attraction between electron and hole. Each method's edges are its own highest filled and lowest empty levels of the same cell with nothing added. They can be tail states, and they and the film's own traps can lie on the miscoordinated atoms that a fast quench leaves. U is the level at which a charge gains an electron less that at which it loses one. It is given only at sites where every carrier is on or beside the defect, and the spin on the Pt changes in both steps with no bond between anions made or broken, so its mean needn't be the difference of the mean levels. A carrier counts as spread if under about half of it lies in a sphere of 15 atoms' volume. So small a cell can't hold a shallow, hydrogen-like state. A state with no unpaired electron is spin-restricted. Each method has its own state of each charge, which is the lowest that it found, except that one with a spread carrier has to be 0.7 eV lower to count, and one with a carrier trapped elsewhere 0.5 eV. Charges that weren't tried can be lower, as the film itself can trap further carriers. A bond is any contact within 0.45 Å of the covalent radii's sum that no third atom bridges at over 80°. Formation energies have the Fermi level at the method's own valence edge, and exchange atoms with fcc Pt and tetragonal In. They leave out what the glass itself gained, where undoing the defect shows a gain. If the Pt held all the change, its formal valence would be the charge plus 3. An atom's spin or share is that in its Voronoi cell.", "charges_tried": ["+1", "0", "−1", "−2", "−3"], "site": "6 of 6", "place_angstrom": [4.63, 3.55, 1.15], "bonds_of_the_In_that_was_there_in_r2scan": "O at 2.05, O at 2.11, O at 2.20, O at 2.22, O at 2.27, O at 2.34 Å", "the_host_cells_atoms_by_number_of_bonds_in_r2scan": {"In": {"4": 2, "5": 14, "6": 26}, "O": {"3": 18, "4": 45}}, "structure_before_relaxing_made_from_the_r2scan_host": {"lattice_angstrom": [[11.259, -0.035, -0.654], [-0.027, 11.028, 0.091], [-0.638, 0.089, 11.024]], "positions_angstrom": {"In1": [0.72, 10.88, 9.2], "In2": [7.15, 8.45, 10.65], "In3": [4.49, 6.58, 10.65], "In4": [0.12, 1.04, 3.7], "In5": [6.17, 4.48, 4.5], "In6": [6.63, -0.08, 4.91], "In7": [7.61, 6.42, 7.94], "In8": [10.41, 7.83, 2.29], "In9": [1.18, 4.99, 9.66], "In10": [8.27, 10.17, 2.39], "In11": [10.81, 8.02, 9.07], "In12": [3.63, 9.6, 10.62], "In13": [7.71, 7.74, 4.87], "In14": [8.23, 2.53, 2.06], "In15": [1.79, 7.67, 4.61], "In16": [1.99, 6.27, 1.59], "In17": [2.97, 4.67, 5.1], "In18": [6.49, 0.82, 10.46], "In19": [0.87, 2.53, 6.79], "In20": [9.32, 2.75, 8.66], "In21": [5.06, 8.12, 2.64], "In22": [4.71, 7.29, 5.83], "In23": [-0.7, 5.95, 6.53], "In24": [1.87, 10.05, 2.02], "In25": [1.62, 2.41, 0.79], "In26": [3.01, 10.61, 6.04], "In27": [4.08, 4.63, 8.11], "In28": [5.5, 9.62, 8.06], "In29": [9.04, 2.07, 5.19], "In30": [2.17, 7.76, 7.84], "In31": [10.31, 10.77, -0.1], "In32": [6.56, 4.09, 10.12], "In33": [7.63, 5.96, 1.83], "In34": [10.71, 9.65, 5.24], "In35": [3.25, 1.99, 3.69], "In36": [8.71, 10.1, 7.73], "In37": [10.16, 5.12, -0.29], "In38": [6.27, 1.98, 7.12], "In39": [0.11, 4.35, 3.65], "In40": [3.28, 1.84, 8.97], "In41": [5.28, 0.47, 1.94], "O42": [10.8, 5.76, 1.65], "O43": [1.98, 3.65, 8.28], "O44": [2.46, 2.71, 5.44], "O45": [6.4, 7.57, 1.16], "O46": [0.03, 9.66, 11.04], "O47": [4.36, 3.42, 9.99], "O48": [8.71, 8.06, 8.79], "O49": [2.01, 0.73, 7.52], "O50": [0.33, 6.61, 8.25], "O51": [1.97, 5.71, 3.6], "O52": [1.72, 1.25, 10.27], "O53": [8.78, 3.69, 0.42], "O54": [10.75, 9.52, 7.48], "O55": [9.86, 0.67, 8.89], "O56": [3.73, 7.26, 1.06], "O57": [8.85, 0.79, 0.81], "O58": [7.88, 0.71, 6.55], "O59": [6.47, 7.98, 6.83], "O60": [3.58, 1.78, 1.6], "O61": [7.17, 2.28, 9.05], "O62": [5.83, 5.66, 8.89], "O63": [2.01, 9.12, 9.42], "O64": [6.0, 6.63, 4.13], "O65": [10.35, 10.03, 3.13], "O66": [0.6, 0.63, 1.64], "O67": [1.29, 2.82, 2.88], "O68": [7.2, 10.22, 9.25], "O69": [0.07, 6.41, 10.91], "O70": [4.99, 0.82, 3.92], "O71": [8.54, 7.45, 2.99], "O72": [7.96, 0.91, 3.56], "O73": [4.39, 3.87, 3.46], "O74": [1.46, 9.16, 6.14], "O75": [-1.11, 3.02, 7.43], "O76": [10.92, 0.86, 5.14], "O77": [4.58, 0.19, 9.49], "O78": [11.7, 4.45, 5.03], "O79": [3.84, 8.84, 7.1], "O80": [8.66, 9.43, 5.66], "O81": [3.89, 9.91, 1.58], "O82": [-0.4, 3.61, 10.58], "O83": [6.63, 9.36, 3.66], "O84": [3.76, 8.4, 4.26], "O85": [5.19, 0.07, 6.49], "O86": [10.0, 2.68, 3.29], "O87": [10.95, 7.44, 4.43], "O88": [6.58, 10.27, 0.96], "O89": [7.65, 4.31, 3.07], "O90": [8.5, 6.41, -0.04], "O91": [9.36, 9.09, 0.81], "O92": [2.63, 6.5, 6.2], "O93": [7.21, 3.11, 5.65], "O94": [1.22, 8.18, 2.58], "O95": [2.67, 4.4, 0.62], "O96": [8.54, 6.17, 6.06], "O97": [4.43, 2.69, 7.41], "O98": [2.13, 0.1, 3.97], "O99": [5.13, 8.39, 9.74], "O100": [6.36, 2.08, 1.05], "O101": [3.0, 6.17, 9.16], "O102": [8.54, 4.75, 8.85], "O103": [4.83, 5.14, 6.11], "O104": [6.05, 4.98, 0.72], "Pt105": [4.63, 3.55, 1.15]}}, "gap_in_hse06_ev": 1.91, "gap_in_r2scan_ev": 0.88, "levels": [{"charges": "+1/0", "above_valence_edge_in_hse06_ev": 2.78, "below_conduction_edge_in_hse06_ev": -0.87, "above_valence_edge_in_r2scan_ev": 2.07, "notes_on_hse06": ["Here it lies above the conduction edge, so charge 0 is at best metastable."]}, {"charges": "0/−1", "above_valence_edge_in_hse06_ev": 2.22, "below_conduction_edge_in_hse06_ev": -0.31, "above_valence_edge_in_r2scan_ev": 1.4, "notes_on_hse06": ["Here it lies above the conduction edge, so charge −1 is at best metastable."]}, {"charges": "−1/−2", "above_valence_edge_in_hse06_ev": null, "below_conduction_edge_in_hse06_ev": null, "notes_on_hse06": ["Here there is no value, as a carrier is spread over the cell at charge −2."]}, {"charges": "−2/−3", "above_valence_edge_in_hse06_ev": null, "below_conduction_edge_in_hse06_ev": null, "notes_on_hse06": ["Here there is no value, as a carrier is spread over the cell at charge −2 and −3."]}, {"charges": "+1/−1", "above_valence_edge_in_hse06_ev": 2.5, "below_conduction_edge_in_hse06_ev": -0.59, "above_valence_edge_in_r2scan_ev": 1.73, "notes_on_hse06": ["Here it lies above the conduction edge, so charge −1 is at best metastable."]}], "vertical_levels": [{"from_charge": "0", "to_charge": "+1", "above_valence_edge_in_hse06_ev": 1.01, "below_conduction_edge_in_hse06_ev": 0.9}, {"from_charge": "−1", "to_charge": "0", "above_valence_edge_in_hse06_ev": 0.74, "below_conduction_edge_in_hse06_ev": 1.17}], "u_by_charge_in_hse06_ev": {"0": -0.56}, "states_in_hse06": [{"charge": "+1", "unpaired_electrons": 0, "carriers": "on or beside the defect", "lowest_of_the_charges_tried_at_fermi_levels": "throughout the gap", "formation_energy_in_r2scan_ev": 1.96, "correction_included_in_hse06_ev": 0.13, "bonds_of_the_added_Pt": "O at 1.99, O at 1.99, O at 1.99, O at 2.02, O at 2.09, O at 2.09 Å", "unpaired_electrons_tried_in_either_method": [0, 2, 4], "starts": {"HSE06": 1, "r²SCAN": 11}, "largest_force_ev_per_angstrom": 0.016, "relaxed_positions_of_atoms_that_moved_over_0.15_angstrom": {"In5": [6.06, 4.42, 4.38], "In17": [2.65, 4.71, 5.36], "O47": [4.33, 3.31, 10.11], "O53": [8.89, 3.59, 0.38], "O73": [4.51, 3.75, 3.1], "O95": [2.87, 4.39, 0.65], "O100": [6.29, 2.21, 1.12], "O103": [4.66, 5.07, 6.0], "Pt105": [4.71, 3.46, 1.04]}}, {"charge": "0", "unpaired_electrons": 1, "carriers": "on or beside the defect", "formation_energy_in_r2scan_ev": 4.03, "bonds_of_the_added_Pt": "O at 2.00, O at 2.00, O at 2.04, O at 2.11, O at 2.19 Å", "atoms_with_most_spin": [{"atom": "Pt105", "spin": 0.61}, {"atom": "O47", "spin": 0.24, "from_the_added_atom_angstrom": 2.2, "bonds": "In at 2.16, Pt at 2.19, In at 2.20, In at 2.29 Å"}], "other_minima": [{"uncorrected_energy_over_this_in_hse06_ev": 0.06, "unpaired_electrons": 1}], "unpaired_electrons_tried_in_either_method": [1, 3], "starts": {"HSE06": 2, "r²SCAN": 10}, "largest_force_ev_per_angstrom": 0.04, "relaxed_positions_of_atoms_that_moved_over_0.15_angstrom": {"O44": [2.31, 2.75, 5.4], "O47": [4.51, 3.32, 9.84], "O73": [4.33, 3.86, 3.75], "O95": [2.83, 4.37, 0.61], "O104": [5.97, 4.91, 0.58], "Pt105": [4.68, 3.42, 0.95]}}, {"charge": "−1", "unpaired_electrons": 0, "carriers": "on or beside the defect", "formation_energy_in_r2scan_ev": 5.43, "correction_included_in_hse06_ev": 0.0, "bonds_of_the_added_Pt": "O at 1.98, O at 2.02, O at 2.03, O at 2.10, In at 3.13 Å", "other_minima": [{"uncorrected_energy_over_this_in_hse06_ev": 0.54, "unpaired_electrons": 2, "carriers": "some away from the defect"}], "unpaired_electrons_tried_in_either_method": [0, 2], "starts": {"HSE06": 2, "r²SCAN": 15}, "largest_force_ev_per_angstrom": 0.038, "relaxed_positions_of_atoms_that_moved_over_0.15_angstrom": {"In5": [6.05, 4.57, 4.66], "In6": [6.52, -0.17, 5.01], "In7": [7.7, 6.3, 7.84], "In8": [10.35, 7.69, 1.96], "In9": [1.32, 5.05, 9.62], "In10": [8.3, 10.33, 2.4], "In12": [3.54, 9.75, 10.56], "In13": [7.84, 7.72, 4.67], "In16": [2.05, 6.14, 1.65], "In17": [2.9, 4.55, 5.26], "In22": [4.89, 7.76, 5.76], "In23": [-0.56, 6.09, 6.45], "In26": [2.88, 10.88, 6.09], "In27": [4.53, 5.24, 7.89], "In28": [5.4, 10.01, 8.11], "In30": [2.27, 7.86, 7.78], "In33": [7.66, 5.75, 1.7], "In36": [8.57, 9.96, 7.52], "In38": [6.01, 2.34, 7.13], "In40": [3.19, 2.03, 9.16], "O42": [11.13, 5.61, 1.55], "O44": [2.37, 2.49, 5.49], "O45": [6.52, 7.42, 1.08], "O47": [4.9, 3.27, 8.81], "O49": [1.97, 0.8, 7.68], "O50": [0.47, 6.68, 8.17], "O53": [8.62, 4.0, 0.61], "O57": [8.85, 0.97, 0.81], "O59": [6.44, 9.14, 6.45], "O62": [6.09, 5.95, 9.27], "O69": [0.19, 6.38, 10.82], "O71": [8.75, 7.0, 2.99], "O73": [4.26, 3.94, 3.72], "O77": [4.54, 0.37, 9.55], "O78": [11.83, 4.49, 5.1], "O79": [3.84, 9.11, 7.1], "O80": [8.81, 9.35, 5.47], "O83": [6.73, 9.35, 3.54], "O84": [3.78, 8.49, 4.13], "O85": [4.93, 0.59, 6.66], "O87": [11.1, 7.46, 4.33], "O89": [7.36, 4.27, 3.08], "O90": [9.03, 6.69, 0.23], "O91": [9.24, 9.23, 0.82], "O92": [3.06, 6.51, 6.24], "O93": [7.27, 3.25, 5.78], "O96": [8.72, 6.33, 6.03], "O97": [4.66, 3.95, 6.3], "O99": [5.07, 8.56, 9.75], "O100": [6.25, 2.13, 0.95], "O103": [5.97, 6.24, 6.68], "O104": [5.84, 4.77, 0.42], "Pt105": [4.59, 3.3, 0.85]}}, {"charge": "−2", "unpaired_electrons": 1, "carriers": "some spread over the cell", "bonds_of_the_added_Pt": "O at 1.98, O at 2.01, O at 2.03, O at 2.10, In at 3.13 Å", "atoms_with_most_spin": [{"atom": "In12", "spin": 0.02, "from_the_added_atom_angstrom": 4.9, "bonds": "O at 2.04, O at 2.05, O at 2.10, O at 2.13 Å"}], "unpaired_electrons_tried_in_either_method": [1, 3], "starts": {"HSE06": 2, "r²SCAN": 17}, "largest_force_ev_per_angstrom": 0.014, "relaxed_positions_of_atoms_that_moved_over_0.15_angstrom": {"In5": [6.05, 4.58, 4.67], "In6": [6.52, -0.17, 5.02], "In7": [7.7, 6.31, 7.84], "In8": [10.35, 7.69, 1.97], "In9": [1.32, 5.05, 9.62], "In10": [8.31, 10.33, 2.41], "In12": [3.53, 9.75, 10.56], "In13": [7.83, 7.72, 4.67], "In16": [2.05, 6.14, 1.65], "In17": [2.9, 4.55, 5.27], "In22": [4.89, 7.76, 5.77], "In23": [-0.56, 6.08, 6.46], "In26": [2.89, 10.88, 6.08], "In27": [4.53, 5.24, 7.89], "In28": [5.4, 10.01, 8.12], "In30": [2.27, 7.86, 7.78], "In33": [7.65, 5.75, 1.7], "In36": [8.57, 9.96, 7.53], "In38": [6.02, 2.34, 7.14], "In40": [3.19, 2.03, 9.16], "O42": [11.13, 5.61, 1.56], "O44": [2.38, 2.47, 5.5], "O45": [6.52, 7.43, 1.09], "O47": [4.9, 3.27, 8.82], "O49": [1.97, 0.79, 7.68], "O50": [0.47, 6.68, 8.18], "O53": [8.62, 4.0, 0.61], "O57": [8.85, 0.97, 0.81], "O59": [6.44, 9.13, 6.45], "O62": [6.09, 5.96, 9.27], "O71": [8.75, 7.0, 3.0], "O73": [4.26, 3.94, 3.73], "O77": [4.54, 0.37, 9.56], "O78": [11.85, 4.48, 5.1], "O79": [3.84, 9.11, 7.1], "O80": [8.82, 9.35, 5.48], "O83": [6.73, 9.35, 3.55], "O85": [4.94, 0.59, 6.66], "O87": [11.1, 7.46, 4.33], "O89": [7.36, 4.27, 3.09], "O90": [9.03, 6.69, 0.24], "O91": [9.25, 9.23, 0.82], "O92": [3.07, 6.51, 6.25], "O93": [7.27, 3.26, 5.79], "O96": [8.72, 6.33, 6.03], "O97": [4.66, 3.94, 6.31], "O99": [5.07, 8.56, 9.76], "O103": [5.97, 6.23, 6.67], "O104": [5.84, 4.78, 0.43], "Pt105": [4.6, 3.3, 0.85]}}, {"charge": "−3", "unpaired_electrons": 0, "carriers": "some spread over the cell", "bonds_of_the_added_Pt": "O at 1.98, O at 2.01, O at 2.03, O at 2.10, In at 3.13 Å", "other_minima": [{"uncorrected_energy_over_this_in_hse06_ev": 0.67, "unpaired_electrons": 0}, {"uncorrected_energy_over_this_in_hse06_ev": 0.95, "unpaired_electrons": 2}, {"uncorrected_energy_over_this_in_hse06_ev": 1.25, "unpaired_electrons": 2}], "unpaired_electrons_tried_in_either_method": [0, 2], "starts": {"HSE06": 5, "r²SCAN": 15}, "largest_force_ev_per_angstrom": 0.012, "relaxed_positions_of_atoms_that_moved_over_0.15_angstrom": {"In5": [6.05, 4.58, 4.68], "In6": [6.53, -0.18, 5.02], "In7": [7.7, 6.31, 7.84], "In8": [10.35, 7.69, 1.97], "In9": [1.32, 5.05, 9.62], "In10": [8.31, 10.33, 2.41], "In12": [3.53, 9.74, 10.56], "In13": [7.83, 7.72, 4.67], "In16": [2.05, 6.13, 1.65], "In17": [2.9, 4.53, 5.27], "In22": [4.89, 7.75, 5.76], "In23": [-0.56, 6.06, 6.46], "In26": [2.89, 10.88, 6.07], "In27": [4.53, 5.23, 7.89], "In28": [5.41, 10.01, 8.11], "In33": [7.65, 5.75, 1.7], "In36": [8.59, 9.98, 7.53], "In38": [6.02, 2.33, 7.14], "In40": [3.19, 2.03, 9.16], "O42": [11.12, 5.6, 1.56], "O44": [2.39, 2.44, 5.5], "O45": [6.52, 7.43, 1.09], "O47": [4.91, 3.27, 8.82], "O49": [1.98, 0.78, 7.68], "O50": [0.47, 6.66, 8.18], "O53": [8.62, 3.99, 0.61], "O57": [8.85, 0.97, 0.81], "O59": [6.44, 9.11, 6.44], "O62": [6.09, 5.96, 9.26], "O71": [8.74, 7.0, 3.0], "O73": [4.26, 3.93, 3.74], "O77": [4.54, 0.37, 9.55], "O78": [11.86, 4.47, 5.1], "O79": [3.84, 9.1, 7.1], "O80": [8.81, 9.36, 5.48], "O83": [6.73, 9.35, 3.54], "O85": [4.95, 0.58, 6.66], "O87": [11.1, 7.45, 4.33], "O89": [7.35, 4.26, 3.08], "O90": [9.02, 6.68, 0.24], "O91": [9.25, 9.22, 0.82], "O92": [3.07, 6.5, 6.25], "O93": [7.28, 3.26, 5.78], "O95": [2.78, 4.31, 0.57], "O96": [8.72, 6.32, 6.03], "O97": [4.66, 3.93, 6.31], "O99": [5.07, 8.56, 9.75], "O103": [5.97, 6.21, 6.66], "O104": [5.85, 4.78, 0.42], "Pt105": [4.6, 3.3, 0.85]}}]}